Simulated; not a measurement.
{"what": "Modifying a surface, as before an etch: O replaced by S, on bare monoclinic ZrO₂(-111)", "coverage": "9 exchanges in the cell, which is 6.8 per nm², or 3 for each (1×1) cell of the unreconstructed face", "series": "The coverage changes, through 1, 2, 4, 7, 9 and 14 in the cell.", "method": "Plane-wave PAW DFT in our DFT code, with a smooth cutoff centred on 570 eV, a Γ-centred 2×2 mesh, a dipole correction, and Gaussian smearing of 0.02 eV, extrapolated to zero. Slabs and gases were relaxed in r²SCAN+rVV10. RPBE, rev-vdW-DF2 and HSE06 are single points on the r²SCAN+rVV10 structures and lattice, and of those only rev-vdW-DF2 has dispersion. The cell keeps the untreated lattice, so a modified layer can be strained. Energies have no zero-point, thermal or spin–orbit terms, and none is a barrier. Each slab's energy had a search for lower electronic states, spin-polarised ones included (a lighter one in HSE06). Each gas is the lowest of a few shapes, in each functional's own lowest spin, which needn't be the measured ground state.", "starting_surface": "Zr₃₆O₇₂, over 133.1 Å². The slab was cut from the bulk crystal, with 3 trilayers, of which the lowest is held. Its back is bare and relaxed.", "search": "Basin hopping with short anneals, on the learned potentials PET-MAD-XS and PET-MAD-S (1.6), which have no spin, tried 14,316 structures, with the added atoms on the surface, in its bonds and beneath it. The lowest structures on like materials were also tried here, first on a learned potential. The surface's own atoms could move, but none was added or lost beyond the exchange, which fixes only the net composition. A structure didn't count if a molecule had come off, if two like added atoms had bonded, if one lay among the held atoms, or if it stood over 6 Å above the starting top. DFT calculated 16 of them and relaxed 12, with PET-MAD-S choosing the optimiser's steps. The lowest in this cell needn't be the real surface's form, nor one that it can reach.", "known_errors": "This surface's values haven't been checked against measurements. On elemental metals, r²SCAN+rVV10 overbound 14 measured adatoms by a mean 12% of their bonds (0.41 eV), and RPBE erred by 5%. Against nine measured enthalpies of reactions among main-group gases, the bare electronic energies were off by a mean 2% (0.16 eV) in r²SCAN+rVV10, 8% in RPBE, 5% in rev-vdW-DF2 and 2% in HSE06. Against four of tungsten's fluorides, which also lack spin–orbit coupling, r²SCAN+rVV10 overbound by a mean 7% (0.9 eV). Removal energies haven't been checked against measurements, and aren't etch rates. They can jump by several eV between coverages, with how well the hole heals. Of about 1,600 whose remaining atoms another calculation also reached, a fifth were over 10% lower with the rest in its lowest known form. RPBE's removal energies can be far below the others'. In one test each on Si, TiN and HfO₂, relaxing the slabs in RPBE at its own volume raised them by 1, 5 and 19% (up to 0.65 eV), which closed under a fifth of that difference. A second search, twice as hard and from another seed, ended over 0.05 eV a cell above or below the first in 3 of 78 plain overlayers, and in 33 of 76 rebuilt layers. Those 33 differed by a median 3% of the mean reaction energy (0.04 eV), and four by over 10%. On the same structures and one k-point, VASP differed from our DFT code by a mean 0.7% in both 173 reaction energies (0.01 eV) and 100 removal energies (0.03 eV).", "lowest_structure_in_r²SCAN+rVV10": "The added atoms lie on the surface, and break none of its back bonds.", "reaction_energies_eV (negative is downhill)": [{"reaction": "O(surface) + H₂S(g) → S(surface) + H₂O(g)", "mean_from_the_starting_surface": {"r²SCAN+rVV10": 0.24, "RPBE": 0.4, "rev-vdW-DF2": 0.28, "HSE06": 0.21}, "methods_on_its_sign": "they agree", "mean_from_7_to_9_in_the_cell": {"r²SCAN+rVV10": 0.75, "RPBE": 0.79, "rev-vdW-DF2": 0.69, "HSE06": 0.73}}, {"reaction": "O(surface) + 1/2 S₂(g) → S(surface) + 1/2 O₂(g)", "mean_from_the_starting_surface": {"r²SCAN+rVV10": 1.91, "RPBE": 1.99, "rev-vdW-DF2": 1.93, "HSE06": 1.89}, "methods_on_its_sign": "they agree"}], "the_modified_layer": {"about": "All in r²SCAN+rVV10, as means over each group. For the surface's own atoms, two numbers are the values before and after the modification. Bonds are judged by distance. A back bond joins two of the starting surface's atoms, other than H and terminal groups, and counts as broken once it's 25% longer or another atom has gone into it. ICOHP (more negative for a stronger covalent bond, and not a bond energy) and the bond order ICOBI come from our DFT code's own, still provisional projection, and compare only between bonds of the same elements. Bader's charges are left out where their basins are in doubt. Löwdin's depend on the projection, and show only trends.", "added_atoms": [{"atoms": "7 S, bonded to 3 Zr", "height_over_those_Å": 1.47, "Bader_charge_e": -1.11, "Löwdin_charge_e": -0.44, "S–Zr": {"length_Å": 2.582, "range_Å": [2.42, 2.83], "ICOHP_eV": -3.62, "ICOBI": 0.67}}, {"atoms": "2 S, bonded to 2 Zr", "height_over_those_Å": 1.72, "Bader_charge_e": -1.02, "Löwdin_charge_e": -0.43, "S–Zr": {"length_Å": 2.474, "range_Å": [2.39, 2.58], "ICOHP_eV": -4.57, "ICOBI": 0.94}}], "lowest_and_highest_added_atom_over_the_starting_top_Å": [0.03, 0.58], "mean_distance_to_the_nearest_like_added_atom_Å": {"S": 3.25}, "the_surface's_atoms": [{"atoms": "2 Zr, bonded to 1 S of the added atoms", "rise_Å": -0.02, "Bader_charge_e": [2.65, 2.56], "change_of_Löwdin_charge_e": -0.12, "back_bonds_an_atom": {"before": 6.5, "kept": 5.5, "lost_in_the_exchange": 1.0}, "kept_back_bonds": {"to": "O", "length_Å": [2.174, 2.168], "ICOHP_eV": [-3.89, -3.93], "ICOBI": [0.505, 0.511]}}, {"atoms": "7 Zr, bonded to 2 S of the added atoms", "rise_Å": -0.01, "Bader_charge_e": [2.65, 2.5], "change_of_Löwdin_charge_e": -0.23, "back_bonds_an_atom": {"before": 6.1, "kept": 4.3, "lost_in_the_exchange": 1.9}, "kept_back_bonds": {"to": "O", "length_Å": [2.149, 2.134], "ICOHP_eV": [-4.13, -4.16], "ICOBI": [0.552, 0.545]}}, {"atoms": "3 Zr, bonded to 3 S of the added atoms", "rise_Å": 0.01, "Bader_charge_e": [2.65, 2.42], "change_of_Löwdin_charge_e": -0.35, "back_bonds_an_atom": {"before": 6.3, "kept": 3.3, "lost_in_the_exchange": 3.0}, "kept_back_bonds": {"to": "O", "length_Å": [2.19, 2.168], "ICOHP_eV": [-3.77, -3.91], "ICOBI": [0.497, 0.517]}}], "broken_back_bonds_in_the_cell": 0}, "levels_eV": {"about": "The edges are the highest filled and lowest empty levels on the mesh, from the vacuum over the top face. The whole slab's are often states of its untreated back, so the upper half's take only levels with a third or more of their weight above about the starting slab's middle, and can jump by 1 eV or more as a level crosses that share. They are a thin slab's, which may be surface states, and aren't the bulk's ionisation energy or electron affinity.", "edges": {"r²SCAN+rVV10": {"before": {"whole_slab": [-6.85, -2.73], "upper_half": [-6.86, -2.73]}, "after": {"whole_slab": [-6.95, -4.54], "upper_half": [-6.95, -4.54]}}, "HSE06": {"before": {"whole_slab": [-7.54, -2.34], "upper_half": [-7.55, -2.34]}, "after": {"whole_slab": [-7.33, -4.21], "upper_half": [-7.33, -4.21]}}}, "rise_of_the_vacuum_level_over_the_held_atoms'_potential": {"r²SCAN+rVV10": 1.55, "RPBE": 1.51, "rev-vdW-DF2": 1.38, "HSE06": 1.58}}, "other_structures": {"others_that_r²SCAN+rVV10_relaxed_to_within_0.01_to_0.2_eV_a_cell": 5, "some_with_other_sites_or_bonds (which needn't be the next lowest)": [{"r²SCAN+rVV10_energy_above_this_one_eV_a_cell": 0.06, "added_atoms": "6 S bonded to 3 Zr; 2 S bonded to 4 Zr, with at least one of those over 0.6 Å above it; 1 S bonded to 2 Zr. Broken bonds of the surface's own: 3."}]}, "structure": {"about": "Relaxed in r²SCAN+rVV10, in Cartesian Å, and without its 63 deepest atoms.", "cell": [[11.97, 0.0, 0.0], [-4.981, 11.115, 0.0], [0.0, 0.0, 28.0]], "added": ["S 0.66 2.82 11.38", "S 1.25 10.63 11.29", "S 7.11 7.26 11.26", "S -2.33 5.45 11.15", "S 3.95 9.14 11.13", "S 3.69 5.34 11.06", "S 9.46 1.55 11.06", "S -1.85 9.06 11.04", "S 6.55 3.79 10.84"], "others": ["O 3.27 1.67 10.28", "Zr -1.17 3.49 10.00", "Zr 5.10 7.25 9.92", "O -4.80 11.08 9.89", "O 0.90 7.54 9.88", "Zr -0.63 11.02 9.81", "Zr -1.08 7.01 9.63", "Zr 4.37 3.20 9.61", "Zr 5.17 10.67 9.57", "Zr -3.89 9.24 9.49", "Zr 7.52 1.92 9.48", "O -0.05 5.18 9.40", "Zr 1.89 5.74 9.39", "Zr 2.07 9.17 9.33", "Zr 1.40 1.61 9.32", "Zr 7.83 5.48 9.31", "O 5.55 1.51 9.19", "O 6.08 8.83 9.04", "O -3.10 7.37 8.81", "O 3.18 11.10 8.81", "O 2.45 3.76 8.81", "O 8.74 3.59 8.76", "O -2.55 10.87 8.70", "O 3.19 7.33 8.70", "O 5.99 6.00 8.49", "O -0.35 2.42 8.45", "O 0.30 9.85 8.42", "O -1.01 6.80 7.59", "O 4.60 3.17 7.58", "O 5.29 10.61 7.52", "O 7.33 1.98 7.25", "O -3.99 9.33 7.25", "O 1.67 5.71 7.24", "O 1.79 1.85 7.13", "O 8.12 5.59 7.12", "O 2.43 9.30 7.11"]}, "run_times": ["r²SCAN+rVV10 relaxation of the starting surface in our DFT code, with other functionals' single points (108 atoms): 527 s on 16 vCPUs (AMD EPYC).", "r²SCAN+rVV10 relaxations of a gas in our DFT code, with other functionals' single points, 4 runs (2 to 3 atoms): 143 to 800 s each on 8 vCPUs (AMD EPYC).", "relaxations with the treatment undone, on the learned potential PET-MAD-S (1.6): 464 s on 16 vCPUs (Intel Xeon).", "HSE06 single points in our DFT code, from r²SCAN+rVV10's states (108 atoms): 49 s on one H200.", "basin hopping on the learned potentials PET-MAD-XS and PET-MAD-S (1.6), 2 runs (108 atoms): 2,450 to 2,575 s each on 16 vCPUs (AMD EPYC, Intel Xeon).", "r²SCAN+rVV10 relaxations of a coverage's candidates in our DFT code, with other functionals' single points (108 atoms): 14,944 s on 16 vCPUs (Intel Xeon).", "relaxations with a learned potential, and not DFT (108 atoms): 1 s on one shared H100.", "HSE06 single points in our DFT code, from r²SCAN+rVV10's states (108 atoms): 48 s on one H100."]}